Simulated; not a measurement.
{"formula": "Zr6Co16Ge7", "space_group": "Fm-3m", "property": "altermagnetism and spin splitting", "method": {"name": "r²SCAN", "program": "dft", "known_error": "Its classing of a given order agreed with a second analysis for all 137 antiferromagnets in our tests, so it is as sure as the calculated order and structure."}, "notes": ["The remaining notes are on the crystal's structure and ground state.", "r²SCAN puts the magnetic metals Cr, Fe and Co too low in energy beside many of their compounds, so one that has been made can seem unstable, most of all where that element is among its competing phases.", "r²SCAN can give a metal moments that are too large, or that the real one lacks, and can choose the wrong order."], "values": {"is_altermagnet": false, "largest_spin_moment_within_a_sphere_μB": 1.37, "best_other_order_less_best_altermagnet_meV_per_magnetic_atom": -74}, "structure": {"cell": {"a": 11.574}, "sites": [["Zr", "24e", 0.2907, 0, 0], ["Co", "32f", 0.1206, 0.1206, 0.1206], ["Co", "32f", 0.3258, 0.3258, 0.3258], ["Ge", "4a", 0, 0, 0], ["Ge", "24d", 0, 0.25, 0.25]], "relaxed_in": "r²SCAN", "starting_structure": "a calculated one from the Materials Project"}, "ground_state": {"method": "r²SCAN", "program": "dft", "energy_above_hull_meV_per_atom": 37, "magnetic_order": "antiferromagnetic"}, "notes_on_the_results": {"notes": ["In the calculated order, spins are parallel out to 2.53 Å, and opposed in all of the Co1–Co1 pairs at 2.79 Å and in none at 3.95 Å. An element's sites are numbered as they come in the structure. The real crystal's pattern can be another.", "It isn't an altermagnet, since an inversion takes one spin's atoms to the other's, which makes the two spins' bands the same at every k-point. Of the orders that were searched, the best altermagnet lies 74 meV per Co higher. That compares the best order of each sort on the structure and k-points of the search's rougher runs, and so leaves out what each gains by relaxing."]}}